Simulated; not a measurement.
{"title": "NF₃ breaking its N–F bond, on bare NiAl(110)", "sort": "an etchant's dissociation", "process": "chemical etching, by neutral molecules or atoms in a vacuum, with no ions, light or solvent", "equation": "the surface + NF₃(g) → F (on 1 Al) + NF₂ (on 1 Al)", "notation": "A star marks an atom that is bound to the rest of the solid, a dot a dangling bond, and (g) one molecule or atom in the gas.", "surface": "bare NiAl(110).", "molecules": ["NF₃, nitrogen trifluoride"], "series": [{"series": "A molecule breaks one of its bonds on a bare surface (the surface: bare NiAl(110))", "what_changes": "the etchant", "here": "NF₃"}, {"series": "A molecule breaks one of its bonds on a bare surface (the etchant: NF₃)", "what_changes": "the surface and its site", "here": "bare NiAl(110)"}], "method": {"slab": "The slab was cut from the bulk crystal, with 4 atomic layers. The lowest 2 are held at the bulk's places. For this record DFT relaxed all but the 32 held atoms of the slab's 64 (Al₃₂Ni₃₂), in a periodic cell of 11.43 by 9.90 Å at 125° (0.92 nm²) that is 22.5 Å high.", "dft": "Plane-wave PAW DFT, with a cutoff of 570 eV (around which the plane waves fade out), a 3×3 mesh of k-points centred on Γ, Gaussian smearing of 0.2 eV and a dipole correction. Each gas is one molecule in a box, at the same cutoff. Structures were converged on r²SCAN+rVV10's own forces, to 0.03 eV/Å unless a doubt says otherwise, by our optimiser, in which a learned potential only chooses the next point. Each energy is then a single point with a search for lower electronic states, magnetic ones included. The values in rev-vdW-DF2 and RPBE are such single points on r²SCAN+rVV10's structures, and not those methods' own minima or saddles. RPBE has no dispersion term, so can put a state that dispersion binds, as it does a large adsorbed molecule, far too high.", "search": "Paths were searched with the potential PET-MAD (PET-MAD-S 1.6, learned from r²SCAN without spin), with D3(BJ) added. From 8 choices of reacting atoms it relaxed 94 poses with the bonds half made, tried to climb from 17 of them to saddles, and drove the bonds from 10 other starts, and found 9 paths, repeats included. The choices were of these sorts: with only F drawn to Al; with only F drawn to Ni; with F drawn to Al and N to Al; with F drawn to Ni and N to Al; with F drawn to Al and N to Ni; with F drawn to Ni and N to Ni. 5 of the lowest paths were then tried in DFT. Each saddle has a negative curvature in DFT, and was followed down on both sides. A lower path, or another reaction altogether, may exist. Any barrier between the gas and the path's start wasn't searched for in DFT. Beside those counts, a second search from 37 new starts, with another learned potential, offered DFT no further path. The lowest product was sought from poses of the whole gas, and then by 575 relaxations in another learned potential, with the fragments set down at random sites or as in like cases' products. DFT relaxed 5 of the forms that those searches gave. The times that are listed leave out those searches' runs on the potentials. ", "zero_point_terms": "They are harmonic, from the vibrations of 12 atoms at and around the reacting bonds, with all the others held.", "warnings": "The optimiser's points go through the program's interface for dynamics, which can warn of a trajectory's energy whenever the search jumps to an unrelated structure. A real change of electronic state at a given structure shows against its single point, and is then listed as a doubt."}, "known_errors": ["This sort of step hasn't been checked against measurements. Where 17 saddles from the same search were set against experiments, mostly for small molecules on silicon and metals, r²SCAN+rVV10's energy from the gas was off by 0.38 eV on average (70% of their mean size), and too low in 16. In a related check of 14 measured bonds of H, O, Cl and I atoms to metals, r²SCAN+rVV10 overbound by a mean 12% (28% in the four with a halogen), where RPBE erred by 5%.", "In a random 44 steps with a whole barrier, a harder search from another seed moved that by a mean 0.04 eV (3%), and lowered no highest saddle by over 0.05 eV, but in two it found only a barrier 0.3 or 0.5 eV (5 or 48%) higher. Of eight with a partial or stray path, it lowered one by 1.05 eV (75% of those barriers' mean). Of 11 with no barrier, it gave a saddle in one. ", "Energies are electronic ones, extrapolated to no smearing, with no zero-point, thermal or entropy terms and no spin–orbit coupling. They hold for this slab and coverage, and the slab's size wasn't varied for this case."], "reacting_bonds": {"mechanism_searched": "One N–F bond parts. The halves were drawn towards open atoms of the surface, but are free to end anywhere, or to part further.", "site_and_mechanism": "with only F drawn to Ni", "bonds_to_break": ["F66–N65"], "pairs_that_the_search_drew_together": ["Ni49–F66"]}, "outcome": "One saddle was found on the path. The lowest product found with no other bond of the gas parted is F (on 2 Al) + NF₂ (on 2 Al). At another site the product's fragments didn't hold, but parted further as DFT relaxed them, for a reaction energy of -7.16 eV in r²SCAN+rVV10. DFT also met a lower product, in which more of the gas's bonds have parted, for a reaction energy of -10.31 eV in r²SCAN+rVV10. Al57 takes the F at the saddle, though the search drew it to Ni49. ", "values": [{"quantity": "barrier", "definition": "The energy of the saddle less that of the path's start.", "eV": {"r²SCAN+rVV10": 0.14, "rev-vdW-DF2": 0.09, "RPBE": 0.2}, "agreement": "The slab's 2 methods with dispersion span 0.05 eV, or 36% of r²SCAN+rVV10's value.", "zero_point_term_to_add_eV": {"r²SCAN+rVV10": -0.03}}, {"quantity": "saddle's energy from the gas", "definition": "The energy of the saddle less that of the reactants apart. It's negative where the saddle lies below the gas's level.", "eV": {"r²SCAN+rVV10": -0.02, "rev-vdW-DF2": -0.03, "RPBE": 0.28}, "agreement": "The slab's 2 methods with dispersion agree on the sign, and span 0.01 eV.", "zero_point_term_to_add_eV": {"r²SCAN+rVV10": -0.03}}, {"quantity": "reverse barrier", "definition": "The energy of the saddle less that of the path's end.", "eV": {"r²SCAN+rVV10": 2.74, "rev-vdW-DF2": 2.56, "RPBE": 2.12}, "agreement": "The slab's 2 methods with dispersion span 0.18 eV, or 7% of r²SCAN+rVV10's value.", "zero_point_term_to_add_eV": {"r²SCAN+rVV10": 0.01}}, {"quantity": "largest rise", "definition": "Each method's own largest rise from one state to a later one, between the reactants and the products, among the states that it calculated. In r²SCAN+rVV10 it's from the path's start to the saddle.", "eV": {"r²SCAN+rVV10": 0.14, "rev-vdW-DF2": 0.09, "RPBE": 0.28}, "agreement": "The slab's 2 methods with dispersion span 0.05 eV, or 36% of r²SCAN+rVV10's value.", "zero_point_term_to_add_eV": {"r²SCAN+rVV10": -0.03}}, {"quantity": "adsorption energy", "definition": "The energy of the path's start less that of the reactants apart. It's negative where the gas binds, before it reacts. Only places near the reacting sites were searched.", "eV": {"r²SCAN+rVV10": -0.15, "rev-vdW-DF2": -0.12, "RPBE": 0.07}, "agreement": "The slab's 2 methods with dispersion agree on the sign, and span 0.03 eV, or 20% of r²SCAN+rVV10's value. RPBE, without dispersion, has the opposite sign to r²SCAN+rVV10.", "zero_point_term_to_add_eV": {"r²SCAN+rVV10": 0.01}}, {"quantity": "reaction energy", "definition": "The energy of the path's end less that of the reactants apart. It's negative where the step releases energy. The product is the minimum in which this path ends, and may not be the lowest.", "eV": {"r²SCAN+rVV10": -2.76, "rev-vdW-DF2": -2.59, "RPBE": -1.84}, "agreement": "The slab's 2 methods with dispersion agree on the sign, and span 0.17 eV, or 6% of r²SCAN+rVV10's value. RPBE, without dispersion, has the same sign as r²SCAN+rVV10.", "zero_point_term_to_add_eV": {"r²SCAN+rVV10": -0.03}}, {"quantity": "reaction energy to the lowest product found", "definition": "The energy of the same bond's splitting, to the lowest product of a separate search over sites and conformers, which a learned potential proposed and DFT relaxed. No path to that product is given. This case's series take this value. In it N65 is bonded to F67, F68, Al59 and Al61; F66 is bonded to Al57 and Al59.", "eV": {"r²SCAN+rVV10": -3.37, "rev-vdW-DF2": -3.26, "RPBE": -2.38}, "agreement": "The slab's 2 methods with dispersion agree on the sign, and span 0.11 eV, or 3% of r²SCAN+rVV10's value. RPBE, without dispersion, has the same sign as r²SCAN+rVV10."}], "rate_constants": {"about": "log₁₀ of rates in s⁻¹ over one saddle at one site, by harmonic transition-state theory. Each takes its method's energies, and r²SCAN+rVV10's quantum vibrations of the atoms that the zero-point terms cover, with those under 50 cm⁻¹ raised to that. The spread is that of the methods with dispersion. It isn't the whole error, since tunnelling, other paths, anharmonic motion and the other atoms' entropy are left out. None is given where a barrier is too low for the theory, or from a molecule that the method binds by under 3kT. They haven't been checked against measurements, and aren't rates of growth or etching.", "tables": [{"of": "From the gas over the saddle. It's for a free site and an ideal gas at 1 Torr, and holds while adsorbed molecules mostly desorb again. None is given where they would mostly fill the site.", "rates": [{"celsius": 25, "log10_per_second": {"r²SCAN+rVV10": 2.5, "rev-vdW-DF2": 2.7, "RPBE": -2.4}, "spread_in_decades": 0.2}, {"celsius": 250, "log10_per_second": {"r²SCAN+rVV10": 2.8, "rev-vdW-DF2": 2.9, "RPBE": 0.0}, "spread_in_decades": 0.1}, {"celsius": 600, "log10_per_second": {"r²SCAN+rVV10": 3.1, "rev-vdW-DF2": 3.2, "RPBE": 1.4}, "spread_in_decades": 0.1}]}, {"of": "From the path's start over the saddle. The molecule can desorb instead, so this doesn't rank gases by how readily they react.", "rates": [{"celsius": 25, "log10_per_second": {"r²SCAN+rVV10": 10.5, "rev-vdW-DF2": 11.3, "RPBE": null}, "spread_in_decades": 0.8}, {"celsius": 250, "log10_per_second": {"r²SCAN+rVV10": 11.4, "rev-vdW-DF2": null, "RPBE": null}}]}, {"of": "Backwards from the path's end over the saddle.", "rates": [{"celsius": 25, "log10_per_second": {"r²SCAN+rVV10": -34.0, "rev-vdW-DF2": -31.0, "RPBE": -23.5}, "spread_in_decades": 3.0}, {"celsius": 250, "log10_per_second": {"r²SCAN+rVV10": -14.0, "rev-vdW-DF2": -12.3, "RPBE": -8.0}, "spread_in_decades": 1.7}, {"celsius": 600, "log10_per_second": {"r²SCAN+rVV10": -3.4, "rev-vdW-DF2": -2.4, "RPBE": 0.2}, "spread_in_decades": 1.0}]}]}, "states": {"about": "All of these are r²SCAN+rVV10's, unless a key names another method. An atom's number is its place in the cell, and a bonded neighbour is any atom within about 1.3 times the sum of the covalent radii, which at a saddle can be a mere contact. Energies count from the surface before the step, with any arriving gas far away. An imaginary wavenumber is from DFT's curvature along a direction that the optimiser's model gave, so its size is a lower limit. Where a molecule has no bound empty level, its LUMO is a state of its box. A d band's centre is taken from 10 eV below the Fermi level to 5 eV above. The dipole is the whole cell's, and is positive where its positive end is on top.", "in_order": [{"state": "the surface before the step", "is": "a minimum", "bonded_neighbours_Å": {"Ni49": "Al47 2.38, Al41 2.38, Al57 2.48, Al63 2.48, Al64 2.48, Al62 2.48"}, "bader_charges_e": {"Ni49": -1.81}, "work_function_eV": 4.87, "d_band_centres_from_the_fermi_level_eV": {"Ni49": -1.75}, "dipole_e_Å": 0.08}, {"state": "the arriving gas", "is": "a molecule of NF₃", "lengths_Å": {"F66–N65": 1.38}, "bonded_neighbours_Å": {"N65": "F67 1.38, F68 1.38, F66 1.38", "F66": "N65 1.38"}, "bader_charges_e": {"N65": 0.88, "F66": -0.29}, "homo_lumo_gap_eV": {"r²SCAN+rVV10": 8.08}}, {"state": "the path's start", "is": "a minimum", "energy_eV": -0.15, "lengths_Å": {"F66–N65": 1.38, "Ni49–F66": 4.78}, "bonded_neighbours_Å": {"Ni49": "Al47 2.38, Al41 2.38, Al57 2.48, Al63 2.48, Al62 2.48, Al64 2.48", "N65": "F68 1.38, F67 1.38, F66 1.38", "F66": "N65 1.38"}, "bader_charges_e": {"Ni49": -1.81, "N65": 0.87, "F66": -0.31, "sum over the atoms from the gas": -0.04}, "work_function_eV": 4.87, "dipole_e_Å": 0.08}, {"state": "the saddle", "is": "a saddle", "energy_eV": -0.02, "lengths_Å": {"F66–N65": 1.53, "Ni49–F66": 3.39}, "imaginary_wavenumber_per_cm": 353, "bonded_neighbours_Å": {"Ni49": "Al41 2.38, Al47 2.38, Al64 2.48, Al62 2.48, Al63 2.49, Al57 2.49, Ni36 2.78", "N65": "F67 1.35, F68 1.35, F66 1.53", "F66": "N65 1.53, Al57 2.28"}, "bader_charges_e": {"Ni49": -1.8, "N65": 0.84, "F66": -0.44, "sum over the atoms from the gas": -0.15}, "work_function_eV": 4.42, "dipole_e_Å": 0.31, "other_bonds_since_the_reactants": "Al57–F66 formed"}, {"state": "the path's end", "is": "a minimum", "energy_eV": -2.76, "lengths_Å": {"F66–N65": 3.21, "Ni49–F66": 3.79}, "bonded_neighbours_Å": {"Ni49": "Al47 2.37, Al41 2.38, Al57 2.43, Al62 2.44, Al64 2.48, Al63 2.49, Ni36 2.76, Ni33 2.78", "N65": "F67 1.41, F68 1.42, Al60 1.96", "F66": "Al57 1.71"}, "bader_charges_e": {"Ni49": -1.91, "N65": -0.07, "F66": -0.88, "sum over the atoms from the gas": -1.68}, "work_function_eV": 5.68, "dipole_e_Å": -0.33, "other_bonds_since_the_reactants": "Al57–F66 and Al60–N65 formed"}]}, "structures": {"about": "Positions in Å of the reacting groups and the atoms that hold them, with the vacuum along +z. The minima and saddles are r²SCAN+rVV10's. The slab is periodic in its plane, so two bonded atoms may be printed a cell apart.", "the path's start": "Ni33 2.86 2.02 10.01; Ni36 2.86 6.06 10.01; Al41 4.29 4.04 10.04; Al47 1.43 4.04 10.04; Ni49 2.86 4.04 11.94; Al57 4.29 6.06 12.13; Al60 -1.43 2.02 12.13; Al62 1.43 2.02 12.13; Al63 1.43 6.06 12.14; Al64 4.29 2.02 12.13; N65 4.17 8.34 15.60; F66 3.95 6.97 15.55; F67 5.55 8.40 15.56; F68 3.92 8.62 16.93", "the saddle": "Ni33 2.86 2.02 10.01; Ni36 2.86 6.06 10.02; Al41 4.29 4.04 10.04; Al47 1.43 4.04 10.04; Ni49 2.86 4.04 11.93; Al57 4.29 6.07 12.19; Al60 -1.43 2.02 12.13; Al62 1.43 2.02 12.13; Al63 1.42 6.06 12.12; Al64 4.29 2.02 12.13; N65 4.36 6.95 15.47; F66 4.27 5.80 14.46; F67 5.53 6.65 16.07; F68 3.44 6.53 16.38", "the path's end": "Ni33 2.86 2.02 10.00; Ni36 2.87 6.07 10.06; Al41 4.28 4.03 10.03; Al47 1.43 4.04 10.01; Ni49 2.83 4.03 11.92; Al57 4.27 5.97 12.20; Al60 -1.43 2.03 12.25; Al62 1.47 2.01 12.14; Al63 1.38 6.04 12.13; Al64 4.29 2.03 12.14; N65 4.21 10.09 14.21; F66 4.58 6.97 13.55; F67 5.37 9.54 14.79; F68 3.18 9.24 14.69"}, "run_times": ["search for the step's paths with the learned potential PET-MAD and D3(BJ) (68 atoms): 2,200 s on 16 vCPUs (AMD EPYC).", "starts for a second search with the learned potential PET-MAD and D3(BJ) (68 atoms): 201 s on 8 vCPUs (Intel Xeon).", "searches for saddles and their ends with a learned potential, and not DFT (68 atoms): 60 s on one shared H100.", "r²SCAN+rVV10 relaxation, with the learned potential PET-MAD choosing the steps, 10 runs (64 to 68 atoms): 101 to 797 s each on 16 vCPUs (AMD EPYC 9755, Intel Xeon).", "r²SCAN+rVV10 single point, with a search for lower electronic states, 16 runs (64 to 68 atoms): 395 to 1,271 s each on 16 vCPUs (AMD EPYC, AMD EPYC 9755, Intel Xeon, Intel Xeon 6975P-C).", "r²SCAN+rVV10 relaxation of a molecule in the DFT code, with the learned potential PET-MAD choosing the steps (4 atoms): 17 s on 8 vCPUs (AMD EPYC).", "r²SCAN+rVV10 single point of a molecule in the DFT code, with a search for lower electronic states (4 atoms): 14 s on 8 vCPUs (AMD EPYC).", "r²SCAN+rVV10 search for saddles and their ends in the DFT code, with the learned potential PET-MAD choosing the steps (68 atoms): 3,409 s on 16 vCPUs (Intel Xeon).", "rev-vdW-DF2 single point, with a search for lower electronic states, 2 runs (64 to 68 atoms): 159 to 339 s each on 16 vCPUs (AMD EPYC, AMD EPYC 9755).", "RPBE single point, with a search for lower electronic states, 2 runs (64 to 68 atoms): 201 to 473 s each on 16 vCPUs (AMD EPYC 9755, Intel Xeon).", "rev-vdW-DF2 single point of a molecule in the DFT code, with a search for lower electronic states (4 atoms): 11 s on 8 vCPUs (AMD EPYC).", "RPBE single point of a molecule in the DFT code, with a search for lower electronic states (4 atoms): 6 s on 8 vCPUs (AMD EPYC).", "rev-vdW-DF2 single points on 3 structures in the DFT code, with a search for lower electronic states, 2 runs (68 atoms): 472 to 1,130 s each on 16 vCPUs (AMD EPYC, AMD EPYC 9755).", "RPBE single points on 3 structures in the DFT code, with a search for lower electronic states, 2 runs (68 atoms): 565 to 918 s each on 16 vCPUs (AMD EPYC 9755, Intel Xeon).", "r²SCAN+rVV10 force constants by finite differences in the DFT code, 8 runs (64 to 68 atoms): 1,462 to 2,536 s each on 16 vCPUs (AMD EPYC, AMD EPYC 9755, Intel Xeon, Intel Xeon 6975P-C).", "r²SCAN+rVV10 force constants by finite differences in the DFT code (4 atoms): 47 s on 8 vCPUs (AMD EPYC).", "r²SCAN+rVV10 search for a saddle and its ends in the DFT code, with the learned potential PET-MAD choosing the steps (68 atoms): 2,105 s on 16 vCPUs (Intel Xeon 6975P-C)."]}